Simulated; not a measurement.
{"formula": "Sr12Co10O27", "space_group": "P1", "property": "orbital make-up of the electronic states", "method": {"name": "r²SCAN+U (U = 2.3 eV on Co), with Löwdin's projections of the states", "program": "our DFT code", "known_error": "In our tests on eleven compounds of Cr to Ni, VASP's U, which acts on other orbitals than our DFT code's, gave the d states 1 to 9 points more of the valence edge, in one made the lowest empty state another band's, and moved the d states' centre up by up to 0.4 eV and the anion's p down by up to 0.6 in the five where those were compared, while another choice of orbitals often changes a share by 10 to 60% of itself."}, "notes": ["Our DFT code projects the states on free atoms' orbitals, made orthogonal by Löwdin's method, and our own script averages over energy, so counts and shares are approximate.", "A shell's centre is the mean energy of the middle 80% of its filled states, over all its element's atoms, and its marks are the means around their 10% and 90% points. Its count includes its share of the bonds, so a formally empty shell has one too.", "What a shell has below the lowest energy that is counted, as in the 2s bands of N, O and F, is left out, so its count can be short.", "Energies are from the valence-band top, and states are counted down to −12 eV. A shell may have gaps between its marks, so its centre is a mean and needn't be a level. Weight in a distant band can pull a mark far out, and the centre too.", "The U lowers the filled states of the shell that it acts on and raises the empty ones, so these figures depend on its size.", "The shares of the highest filled and the lowest empty state are means over any states that are degenerate with them. Those within 0.3 eV can differ, since a flatter band nearby can outweigh that state.", "The rest of the states lies in shells that aren't named, such as most elements' outer s, or in no orbital, as between the atoms. Most metals' empty p shells aren't projected on, so their neighbours' counts and shares take in part of that weight.", "The empty d shell of Sr is projected on for the shares, and not for the counts.", "The d shell of Sr is wide enough to take in part of the neighbours' states, so its weight in the filled states can be too high.", "The remaining notes are on the crystal's structure and ground state.", "In our tests on oxides, the gap in r²SCAN with a U missed measured ones by 0.5 eV on average, and was about as often too wide as too narrow.", "r²SCAN+U can choose the wrong magnetic order, or give one to a crystal that really has none."], "caution": "The crystal's structure or ground state is in some doubt; see the notes after the results.", "values": {"filled_shells": {"Co 3d": {"electrons_per_atom": 7.1, "centre_eV": -2.96, "lower_mark_eV": -6.1, "upper_mark_eV": -0.4}, "O 2p": {"electrons_per_atom": 5.1, "centre_eV": -2.79, "lower_mark_eV": -5.0, "upper_mark_eV": -0.8}}, "shares_within_0.3_eV_of_the_valence_band_top_percent": {"Co 3d": 54, "O 2p": 42, "Sr 4d": 3, "the rest": 2}, "shares_within_0.3_eV_of_the_conduction_band_bottom_percent": {"Co 3d": 68, "O 2p": 24, "Sr 4d": 3, "the rest": 5}, "shares_of_the_highest_filled_state_percent": {"O 2p": 50, "Co 3d": 46, "Sr 4d": 3, "the rest": 2}, "shares_of_the_lowest_empty_state_percent": {"Co 3d": 64, "O 2p": 26, "Sr 4d": 4, "the rest": 7}}, "structure": {"cell": {"a": 9.384, "b": 9.422, "c": 10.043, "alpha": 90.31, "beta": 117.68, "gamma": 119.58}, "sites": [["Sr", "1a", 0, 0, 0], ["Sr", "1a", 0.0051, 0.4994, 0.499], ["Sr", "1a", 0.187, 0.9157, 0.7448], ["Sr", "1a", 0.1836, 0.4097, 0.2489], ["Sr", "1a", 0.3546, 0.137, 0.5079], ["Sr", "1a", 0.374, 0.649, 0.0143], ["Sr", "1a", 0.4484, 0.5478, 0.7365], ["Sr", "1a", 0.465, 0.055, 0.2408], ["Sr", "1a", 0.627, 0.2708, 0.0093], ["Sr", "1a", 0.6368, 0.7833, 0.4992], ["Sr", "1a", 0.8191, 0.6968, 0.2562], ["Sr", "1a", 0.8214, 0.1841, 0.7461], ["Co", "1a", 0.0343, 0.6674, 0.0599], ["Co", "1a", 0.2176, 0.2524, 0.8336], ["Co", "1a", 0.2221, 0.7573, 0.3379], ["Co", "1a", 0.4066, 0.3446, 0.1238], ["Co", "1a", 0.4142, 0.849, 0.6267], ["Co", "1a", 0.6022, 0.4417, 0.4131], ["Co", "1a", 0.6045, 0.9423, 0.9163], ["Co", "1a", 0.7936, 0.5439, 0.6909], ["Co", "1a", 0.8227, 0.0452, 0.2128], ["Co", "1a", 1.0014, 0.1475, 0.5358], ["O", "1a", 0.1133, 0.3567, 0.6903], ["O", "1a", 0.1258, 0.8725, 0.2023], ["O", "1a", 0.1596, 0.3112, 0.9812], ["O", "1a", 0.1656, 0.8128, 0.4823], ["O", "1a", 0.2848, 0.7085, 0.1919], ["O", "1a", 0.2869, 0.2105, 0.6931], ["O", "1a", 0.3015, 0.1351, 0.9798], ["O", "1a", 0.307, 0.6416, 0.4789], ["O", "1a", 0.3432, 0.7419, 0.7685], ["O", "1a", 0.3442, 0.2417, 0.272], ["O", "1a", 0.4778, 0.4522, 0.9816], ["O", "1a", 0.4798, 0.9542, 0.4807], ["O", "1a", 0.5118, 0.5509, 0.2694], ["O", "1a", 0.521, 0.0605, 0.7715], ["O", "1a", 0.5343, 0.9839, 0.0565], ["O", "1a", 0.5391, 0.4902, 0.5593], ["O", "1a", 0.6567, 0.3799, 0.2692], ["O", "1a", 0.6606, 0.8818, 0.768], ["O", "1a", 0.7095, 0.838, 0.06], ["O", "1a", 0.71, 0.3383, 0.5707], ["O", "1a", 0.8219, 0.9435, 0.37], ["O", "1a", 0.8553, 0.6512, 0.5461], ["O", "1a", 0.8564, 0.1463, 0.0601], ["O", "1a", 0.9583, 0.5444, 0.1813], ["O", "1a", 0.9657, 0.047, 0.6878], ["O", "1a", 0.9941, 0.2504, 0.3775], ["O", "1a", 0.9726, 0.712, 0.8752]], "relaxed_in": "r²SCAN+U (U = 2.3 eV on Co)", "starting_structure": "a calculated one from the Materials Project"}, "ground_state": {"method": "r²SCAN+U", "program": "our DFT code", "energy_above_hull_meV_per_atom": 12, "magnetic_order": "ferrimagnetic"}, "notes_on_the_results": {"notes": ["The remaining notes are on the crystal's structure and ground state.", "Its opposed Co moments are equal, as in an antiferromagnet, and it counts as ferrimagnetic only because no symmetry relates their sites.", "The electrons with a U may settle in several states, and this is the lowest that a search found in this cell."]}, "run_times": {"this_property": ["Our DFT code, r²SCAN+U single point with density of states, 2 runs (49 atoms, 48 k-points, 392-point k-mesh for the density of states, spin-polarised): 34 to 46 min each on 16 vCPUs.", "Of these, the runs added for the analysis of the shells (methods run: r²SCAN+U) used 12 vCPU-hours.", "Of these, the runs added for the analysis of the band edges (methods run: r²SCAN+U) used 9.2 vCPU-hours.", "A calculation may also rest on runs that weren't added for it."]}}